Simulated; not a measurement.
{"formula": "C13H13OP", "space_group": "Pc", "property": "band gap under pressure", "method": {"name": "r²SCAN+rVV10, from cells of slightly less and more volume with the shape and atoms relaxed, at 0 K", "program": "dft", "known_error": "In our tests of r²SCAN on nine mostly stiff crystals without moments, the gap's dE/d ln V was on average 1.0 eV from the measured one and its dE/dP 7 meV per GPa, though a soft crystal's error per GPa can be many times that."}, "notes": ["Its molecules, chains or layers are only weakly bound to one another, so the modulus, and any slope per GPa, is rough.", "The remaining notes are on the crystal's structure and ground state.", "In a crystal of molecules, the gap in r²SCAN+rVV10 was typically 35 to 45% narrower than by G₀W₀ in our tests."], "structure": {"cell": {"a": 12.771, "b": 5.603, "c": 7.744, "beta": 108.87}, "sites": [["C", "2a", 0, 0.02, 0], ["C", "2a", 0.0185, 0.4025, 0.8701], ["C", "2a", 0.0638, 0.1846, 0.9437], ["C", "2a", 0.278, 0.2756, 0.6867], ["C", "2a", 0.3302, 0.446, 0.6124], ["C", "2a", 0.335, 0.0709, 0.7664], ["C", "2a", 0.4392, 0.414, 0.6188], ["C", "2a", 0.4441, 0.0386, 0.7725], ["C", "2a", 0.4974, 0.21, 0.7], ["C", "2a", 0.6164, 0.1774, 0.7138], ["C", "2a", 0.8454, 0.2899, 0.9105], ["C", "2a", 0.8908, 0.0709, 0.9834], ["C", "2a", 0.9093, 0.4552, 0.8541], ["H", "2a", 0.035, 0.1497, 0.5565], ["H", "2a", 0.0677, 0.4681, 0.3256], ["H", "2a", 0.1488, 0.1404, 0.9569], ["H", "2a", 0.1934, 0.3046, 0.6833], ["H", "2a", 0.2867, 0.3939, 0.0505], ["H", "2a", 0.2955, 0.0642, 0.3249], ["H", "2a", 0.4793, 0.4516, 0.0609], ["H", "2a", 0.4882, 0.1225, 0.3318], ["H", "2a", 0.6326, 0.2276, 0.5878], ["H", "2a", 0.6435, -0.0069, 0.7493], ["H", "2a", 0.6919, 0.2747, 0.0528], ["H", "2a", 0.8412, 0.0597, 0.5263], ["H", "2a", 0.8737, 0.3739, 0.3004], ["P", "2a", 0.7051, 0.3661, 0.8906], ["O", "2a", 0.6828, 0.3721, 0.3656]], "relaxed_in": "r²SCAN+rVV10", "starting_structure": "a measured one from the Crystallography Open Database"}, "values": {"gap_slope_with_pressure_meV_per_GPa": -123, "gap_slope_with_log_volume_eV": 1.49, "least_direct_gap_slope_with_log_volume_eV": 1.02, "hydrostatic_bulk_modulus_GPa": 12.2}, "ground_state": {"method": "r²SCAN+rVV10", "program": "dft", "energy_above_hull_meV_per_atom": 141, "band_gap_eV": 3.86, "magnetic_order": "none"}, "notes_on_the_results": {"notes": ["With 2% less and more volume (steps of 0.02 in ln V), and the shape and atoms relaxed, the pressure changes by +0.26 and −0.22 GPa, which is a bulk modulus of 12.2 GPa. Each 1% of volume changes a by 0.15%, b by 0.24% and c by 0.51%, and the angles too.", "The r²SCAN+rVV10 gap changes by −30 meV when squeezed and by +29 meV when stretched, so dE/d ln V is 1.49 eV and dE/dP is −122.6 meV per GPa.", "The least direct gap changes by −21 meV when squeezed and by +20 meV when stretched, so its dE/d ln V is 1.02 eV and its dE/dP is −84.2 meV per GPa.", "The remaining notes are on the crystal's structure and ground state.", "Its volume ends 8% smaller than in the measured structure from which it began. The calculation leaves out thermal and zero-point expansion."]}, "run_times": {"this_property": ["r²SCAN+rVV10 relaxation in a fixed cell, 9 runs (56 atoms, 80 k-points): from 20 s (1 step) to 1.8 min (8 steps) on 16 vCPUs, summing to 8.8 min.", "r²SCAN+rVV10 single point with band energies, 3 runs (56 atoms, 18 k-points, bands at 34 k-points): 12 to 15 s each on 16 vCPUs (AMD EPYC), summing to 41 s.", "Together these used 2.5 vCPU-hours."]}}